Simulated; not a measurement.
{"formula": "Mg3Pt4Si2", "space_group": "C2/m", "property": "relaxed structure and formation energy", "method": {"name": "r²SCAN", "program": "our DFT code", "known_error": "On alloys and other crystals with few anions or none in our tests, it missed measured formation enthalpies by 0.05 eV per atom and volumes by 1.5% on average. Its competing phases and elements may have used any of our builds. Put on one zero, their energies agreed within 0.13 meV per atom in nine of ten, but about one magnetic run in fifty ended in another state."}, "notes": ["A learned potential took the relaxation's first steps, and DFT finished it. No distortion of lower symmetry was looked for, except any that an order of spins or orbitals brings, so the crystal may be unstable against one.", "The values with spin–orbit coupling rest on a further run, with no atom moved. All the others leave it out. In our tests on six compounds, our DFT code and VASP differed by 0.01 eV per atom on average in the coupling's effect on the formation energy.", "The hull is built from a list of measured and predicted phases of these elements, in the same method. Most of those were relaxed by a learned potential and then loosely by DFT, which in a few left the potential's cell as it was.", "In our tests the cohesive energies of 22 transition metals missed by 0.4 eV per atom on average, and a compound carries its elements' errors in proportion.", "The states at the Fermi level are averaged over about 0.1 eV.", "A label such as Mg1 counts that element's sites, in the structure's order.", "The formation energy is relative to hcp Mg, fcc Pt and diamond Si.", "Our list of phases has no other structure of this formula, so none was compared."], "structure": {"cell": {"a": 9.71, "b": 4.219, "c": 8.117, "beta": 119.19}, "sites": [["Mg", "2a", 0, 0, 0], ["Mg", "4i", 0.3564, 0, 0.3107], ["Pt", "4i", 0.0744, 0, 0.3896], ["Pt", "4i", 0.274, 0, 0.9115], ["Si", "4i", 0.3367, 0, 0.6697]], "relaxed_in": "r²SCAN", "before_relaxation": {"source": "a calculated one from the Alexandria database", "space_group": "C2/m", "cell": {"a": 9.809, "b": 4.236, "c": 8.198, "beta": 119.83}, "sites": [["Mg", "2a", 0, 0, 0], ["Mg", "4i", 0.3559, 0, 0.3105], ["Pt", "4i", 0.0735, 0, 0.3901], ["Pt", "4i", 0.2781, 0, 0.9138], ["Si", "4i", 0.3385, 0, 0.6712]]}}, "values": {"formation_energy_eV_per_atom": -0.778, "energy_above_hull_meV_per_atom": 78, "cohesive_energy_eV_per_atom": 4.91, "band_gap_eV": 0.0, "states_at_fermi_level_per_eV_per_atom": 0.26, "unenhanced_sommerfeld_coefficient_mJ_per_K2_per_mol_of_atoms": 0.62, "density_g_per_cm3": 10.4, "volume_Å3_per_atom": 16.13, "magnetic_order": "none", "formation_energy_with_spin_orbit_eV_per_atom": -0.75, "band_gap_with_spin_orbit_eV": 0.0, "states_at_fermi_level_with_spin_orbit_per_eV_per_atom": 0.27, "dimensions_of_bonding": 3, "is_polar": false, "nearest_neighbours_Å": {"Pt–Si": 2.32, "Mg–Pt": 2.66}, "neighbours": {"Mg1": "8 Pt (4 at 2.87, 2 at 2.88 and 2 at 3.08 Å), 2 Mg at 3.13 Å and 4 Si at 3.16 Å", "Mg2": "8 Pt at 2.66 to 3.10 Å, 4 Si (2 at 2.88, 1 at 2.91 and 1 at 3.01 Å) and 2 Mg at 2.98 and 3.13 Å", "Pt1": "3 Si (2 at 2.42 and 1 at 2.45 Å), 2 Pt at 2.80 and 3.06 Å and 6 Mg at 2.83 to 3.10 Å", "Pt2": "1 Si at 2.32 Å, 6 Mg at 2.66 to 3.08 Å and 3 Pt (2 at 2.72 and 1 at 3.06 Å)", "Si": "4 Pt (1 at 2.32, 2 at 2.42 and 1 at 2.45 Å) and 6 Mg at 2.88 to 3.16 Å"}, "shortest_distances_of_other_pairs_Å": {"Si–Si": 3.22}, "lowest_mixture_of_other_formulas": [{"formula": "Mg4Pt7Si6", "space_group": "Im-3m", "share_of_atoms": 0.63, "formation_energy_eV_per_atom": -0.824, "structure_is_by_analogy": true}, {"formula": "MgPt", "space_group": "P4/mmm", "share_of_atoms": 0.37, "formation_energy_eV_per_atom": -0.912, "structure_is_by_analogy": true}], "energy_above_that_mixture_meV_per_atom": 78}, "notes_on_the_results": {"notes": ["No lower state came from starting with parallel spins."]}, "run_times": {"relaxation_and_ground_state": ["The learned potential PET-MAD, first guess at the structure, which DFT may not use (9 atoms): 13 s on 4 vCPUs (AMD EPYC).", "Our DFT code, r²SCAN single point, 2 runs (9 atoms): 11 s (72 k-points, spin-polarised) and 12 s (240 k-points, light settings) on 4 vCPUs (AMD EPYC).", "Our DFT code, r²SCAN single point, 3 runs (9 atoms): from 7 s (240 k-points, spin-polarised, light settings) to 11 s (720 k-points) on 16 vCPUs (AMD EPYC), summing to 26 s.", "Our DFT code, r²SCAN relaxation, 2 runs (9 atoms): 15 s (288 k-points, 7 steps) and 19 s (720 k-points, 6 steps) on 16 vCPUs (AMD EPYC).", "Our DFT code, r²SCAN single point with band energies (9 atoms, 320 k-points, bands at 429 k-points): 13 s on 16 vCPUs (AMD EPYC).", "Our DFT code, r²SCAN single point with density of states (9 atoms, 162 k-points, 1,296-point k-mesh for the density of states): 8 s on 16 vCPUs (AMD EPYC).", "Our DFT code, r²SCAN+SOC single point with density of states (9 atoms, 162 k-points, 1,296-point k-mesh for the density of states): 38 s on 16 vCPUs (AMD EPYC).", "Together these used 34 vCPU-minutes."]}}